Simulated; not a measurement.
{"formula": "Mn3Fe2", "space_group": "P4_132", "property": "a calculation that gave no result", "of": {"calculation": "magnetocrystalline anisotropy", "settings": {"functional": "r2SCAN", "self-consistent": false}}, "method": {"name": "magnetocrystalline anisotropy, for the crystal as relaxed in r²SCAN", "program": "dft"}, "notes": ["The remaining notes are on the crystal's structure and ground state.", "r²SCAN puts the magnetic metals Cr, Fe and Co too low in energy beside many of their compounds, so one that has been made can seem unstable, most of all where that element is among its competing phases.", "A non-collinear magnetic order, of which none was calculated, may be lower.", "r²SCAN can give a metal moments that are too large, or that the real one lacks, and can choose the wrong order.", "r²SCAN's large moments on Mn made several metals' volumes over 5% too large in our tests."], "caution": "The crystal's structure or ground state is in some doubt; see the notes after the results.", "structure": {"cell": {"a": 6.403}, "sites": [["Mn", "12d", 0.125, 0.2012, 0.4512], ["Fe", "8c", 0.0636, 0.0636, 0.0636]], "relaxed_in": "r²SCAN", "starting_structure": "a guess, made by putting other elements into another crystal's structure, and relaxing or resizing it with learned potentials"}, "ground_state": {"method": "r²SCAN", "program": "dft", "energy_above_hull_meV_per_atom": 106, "magnetic_order": "ferrimagnetic", "kind_of_order_is_decided_in_this_method": false}, "notes_on_the_results": {"notes": ["The anisotropy is not settled, since the spins' response to spin–orbit coupling comes out unstable. An unstable response may be the method's fault, or the calculated collinear order may be no minimum.", "The remaining notes are on the crystal's structure and ground state.", "The magnetic order is undecided, since the runs disagree on how the lowest states rank.", "In its magnetic order, a distortion strains the crystal by up to 1.6% and shifts atoms by up to 0.09 Å, which is averaged out in the structure that is given."]}, "run_times": {"this_calculation": ["r²SCAN single point with force-theorem magnetic anisotropy, stopped by an error, 3 runs (20 atoms, 128 k-points, spin-polarised): 1.8 to 3.5 min each on 16 vCPUs (AMD EPYC), summing to 7.7 min."]}}